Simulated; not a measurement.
{"title": "Dissociative adsorption, on bare Al(111): CoCp(CO)₂ dissociates at its bond to CO", "sort": "dissociative adsorption", "process": "Steps of this sort occur in chemical vapour and atomic layer deposition. These molecules and this surface are one of many combinations that were calculated for comparison, and need not be a working process.", "equation": "CoCp(CO)₂ → Co(C₅H₅)(CO)* + CO*", "notation": "A star marks what is bound to the surface. Cp is cyclopentadienyl and CO is carbonyl.", "surface": "bare Al(111)", "molecules": ["CoCp(CO)₂, dicarbonyl(cyclopentadienyl)cobalt"], "series": [{"series": "on several surfaces: CoCp(CO)₂ dissociates at its bond to CO", "what_changes": "the surface", "here": "bare Al(111)"}, {"series": "on bare Al(111): CoCp(CO)₂ loses one CO after another, the first as it arrives from the gas", "what_changes": "the number of ligands already lost", "here": 0}], "method": {"slab": "The slab was cut from the bulk crystal, with 4 atomic layers. The lowest 2 are held at the bulk's places. The cell has r²SCAN+rVV10's own lattice constants. For this record DFT relaxed all but the 32 held atoms of the slab's 64 (Al₆₄), in a periodic cell of 11.28 by 11.28 Å at 120° (1.10 nm²) that is 27.5 Å high.", "dft": "Plane-wave PAW DFT in our DFT code, with a cutoff of 540 eV (around which the plane waves fade out), a 3×3 mesh of k-points centred on Γ, Gaussian smearing of 0.2 eV and a dipole correction. Each gas is one molecule in a box, at the same cutoff. Structures were converged on r²SCAN+rVV10's own forces, to 0.03 eV/Å unless a doubt says otherwise, by our optimiser, in which a learned potential only chooses the next point. Each energy is then a single point with a search for lower electronic states, magnetic ones included. The values in rev-vdW-DF2 and RPBE are such single points on r²SCAN+rVV10's structures, and not those methods' own minima or saddles. RPBE has no dispersion term, so can put a state that dispersion binds, as it does a large adsorbed molecule, far too high.", "search": "Paths were searched with the potential PET-MAD (PET-MAD-S 1.6, learned from r²SCAN without spin), with D3(BJ) added. From 4 choices of reacting atoms it relaxed 242 poses with the bonds half made, tried to climb from 28 of them to saddles, and drove the bonds from 20 other starts, and found 40 paths, repeats included. The choices were of these sorts: over one Al atom; with the molecule's Co brought to an Al atom bonded to nine Al, and its C to an Al atom bonded to nine Al. A second learned potential made 146 further searches for saddles and relaxed 200 poses of the adsorbed gas. The path that is given began as the second potential's proposal. 6 of the lowest paths were then tried in DFT. The record gives one that runs downhill from the gas if there is one, and otherwise the lowest, preferring those without side reactions. Each saddle has a negative curvature in DFT, and was followed down on both sides. A lower path, or another reaction altogether, may exist. Any barrier between the gas and the path's start wasn't searched for in DFT.", "zero_point_terms": "They are harmonic, from the vibrations of 16 atoms at and around the reacting bonds, with all the others held. Each is for r²SCAN+rVV10's own states, and needn't suit a method whose value is between others.", "warnings": "The optimiser's points go through the program's interface for dynamics, which can warn of a trajectory's energy whenever the search jumps to an unrelated structure. A real change of electronic state at a given structure shows against its single point, and is then listed as a doubt."}, "known_errors": ["This sort of step missed our check against measurements. Against 10 barriers from the gas to the dissociation of H₂, CH₄ and NH₃ on elemental metals, derived from experiments, r²SCAN+rVV10 was off by 0.34 eV on average (55% of their mean size), and too low in 9. Of 24 differences over 0.3 eV between those cases, r²SCAN+rVV10 had the right sign in 24, and was off by 0.26 eV (35%) on average. Most of the references are for a rigid face, where ours relaxes. That of H₂ on Ru is on the way in from the gas, where ours is a later saddle. No precursor was checked.", "In 97 random steps of this kind, searched with one potential, a second search with twice the tries found a path more than 0.1 eV lower, or one with no barrier, in 16, where barriers averaged 0.9 eV. Three slower ones hadn't ended, and neither search can find a mechanism that wasn't among its routes.", "On our structures, mostly of non-metals, VASP's single points repeated 133 of r²SCAN+rVV10's barriers to 0.008 eV on average (1% of their mean size), and 159 reaction energies to 0.012 eV (1%). A finer k-mesh moved such values by under 0.01 eV on average (under 1%), and by 0.17 eV at most.", "Energies are electronic ones, extrapolated to no smearing, with no zero-point, thermal or entropy terms and no spin–orbit coupling. They hold for this slab and coverage, and the slab's size wasn't varied for this case."], "doubts": ["Some of these results are doubtful; see the notes after them."], "reacting_bonds": {"site_and_mechanism": "over one Al atom", "bonds_to_break": ["Co65–C78"], "pairs_that_the_search_drew_together": ["Co65–Al51", "C78–Al51"]}, "outcome": "One saddle was found on the path.", "values": [{"quantity": "barrier", "definition": "The energy of the saddle less that of the adsorbed complex. The path itself starts 0.96 eV above the latter, and no barrier between those two was calculated.", "eV": {"r²SCAN+rVV10": 1.07, "rev-vdW-DF2": 1.04, "RPBE": 0.93}, "agreement": "The slab's 2 methods with dispersion span 0.03 eV, or 3% of r²SCAN+rVV10's value.", "zero_point_term_to_add_eV": {"r²SCAN+rVV10": 0.0}}, {"quantity": "saddle's energy from the gas", "definition": "The energy of the saddle less that of the reactants apart. It's negative where the saddle lies below the gas's level.", "eV": {"r²SCAN+rVV10": -0.26, "rev-vdW-DF2": -0.38, "RPBE": 0.86}, "agreement": "The slab's 2 methods with dispersion agree on the sign, and span 0.12 eV, or 46% of r²SCAN+rVV10's value. RPBE, without dispersion, has the opposite sign to r²SCAN+rVV10.", "zero_point_term_to_add_eV": {"r²SCAN+rVV10": -0.05}}, {"quantity": "reverse barrier", "definition": "The energy of the saddle less that of the path's end.", "eV": {"r²SCAN+rVV10": 0.32, "rev-vdW-DF2": 0.27, "RPBE": 0.31}, "agreement": "The slab's 2 methods with dispersion span 0.05 eV, or 16% of r²SCAN+rVV10's value.", "zero_point_term_to_add_eV": {"r²SCAN+rVV10": 0.0}}, {"quantity": "adsorption energy", "definition": "The energy of the adsorbed complex less that of the reactants apart. It's negative where the gas binds, before it reacts. In that state a ligand has slipped on its centre (Co65–C68, Co65–C69 and Co65–C70 parted). Only places near the reacting sites were searched.", "eV": {"r²SCAN+rVV10": -1.32, "rev-vdW-DF2": -1.41, "RPBE": -0.07}, "agreement": "The slab's 2 methods with dispersion agree on the sign, and span 0.09 eV, or 7% of r²SCAN+rVV10's value. RPBE, without dispersion, has the same sign as r²SCAN+rVV10.", "zero_point_term_to_add_eV": {"r²SCAN+rVV10": -0.04}}, {"quantity": "reaction energy", "definition": "The energy of the path's end less that of the reactants apart. It's negative where the step releases energy. The product is the minimum in which this path ends, and may not be the lowest.", "eV": {"r²SCAN+rVV10": -0.58, "rev-vdW-DF2": -0.65, "RPBE": 0.55}, "agreement": "The slab's 2 methods with dispersion agree on the sign, and span 0.07 eV, or 12% of r²SCAN+rVV10's value. RPBE, without dispersion, has the opposite sign to r²SCAN+rVV10.", "zero_point_term_to_add_eV": {"r²SCAN+rVV10": -0.05}}, {"quantity": "reaction energy to the lowest product found", "definition": "The same equation's energy, to the lowest product of a separate search over sites and conformers, which a learned potential proposed and DFT relaxed. No path to that product was calculated. This case's series take this value. Its route or site, before it relaxed: over one Al atom. In it C78 is bonded to O79 and Al52.", "eV": {"r²SCAN+rVV10": -0.7, "rev-vdW-DF2": -0.74, "RPBE": 0.45}, "agreement": "The slab's 2 methods with dispersion agree on the sign, and span 0.04 eV, or 6% of r²SCAN+rVV10's value. RPBE, without dispersion, has the opposite sign to r²SCAN+rVV10."}], "rate_constants": {"about": "log₁₀ of rates in s⁻¹ over one saddle at one site, by harmonic transition-state theory. Each takes its method's energies, and r²SCAN+rVV10's quantum vibrations of the atoms that the zero-point terms cover, with those under 50 cm⁻¹ raised to that. The spread is that of the methods with dispersion. It isn't the whole error, since tunnelling, other paths, anharmonic motion and the other atoms' entropy are left out. None is given where a barrier is too low for the theory, or from a molecule that the method binds by under 3kT. They haven't been checked against measurements, and aren't rates of growth or etching.", "tables": [{"of": "From the gas over the saddle. It's for a free site and an ideal gas at 1 Torr, and holds while adsorbed molecules mostly desorb again. None is given where they would mostly fill the site.", "rates": [{"celsius": 300, "log10_per_second": {"r²SCAN+rVV10": 2.0, "rev-vdW-DF2": 3.0, "RPBE": -7.9}, "spread_in_decades": 1.0}, {"celsius": 400, "log10_per_second": {"r²SCAN+rVV10": 1.7, "rev-vdW-DF2": 2.6, "RPBE": -6.6}, "spread_in_decades": 0.9}]}, {"of": "From the adsorbed complex over the saddle. The molecule can desorb instead, so this doesn't rank gases by how readily they react.", "rates": [{"celsius": 100, "log10_per_second": {"r²SCAN+rVV10": -1.6, "rev-vdW-DF2": -1.3, "RPBE": 0.2}, "spread_in_decades": 0.3}, {"celsius": 200, "log10_per_second": {"r²SCAN+rVV10": 1.4, "rev-vdW-DF2": 1.7, "RPBE": null}, "spread_in_decades": 0.3}, {"celsius": 300, "log10_per_second": {"r²SCAN+rVV10": 3.4, "rev-vdW-DF2": 3.7, "RPBE": null}, "spread_in_decades": 0.3}, {"celsius": 400, "log10_per_second": {"r²SCAN+rVV10": 4.9, "rev-vdW-DF2": 5.1, "RPBE": null}, "spread_in_decades": 0.2}]}, {"of": "Backwards from the path's end over the saddle.", "rates": [{"celsius": 100, "log10_per_second": {"r²SCAN+rVV10": 7.7, "rev-vdW-DF2": 8.4, "RPBE": 7.9}, "spread_in_decades": 0.7}, {"celsius": 200, "log10_per_second": {"r²SCAN+rVV10": 8.7, "rev-vdW-DF2": 9.2, "RPBE": 8.8}, "spread_in_decades": 0.5}, {"celsius": 300, "log10_per_second": {"r²SCAN+rVV10": 9.2, "rev-vdW-DF2": 9.7, "RPBE": 9.3}, "spread_in_decades": 0.5}, {"celsius": 400, "log10_per_second": {"r²SCAN+rVV10": 9.7, "rev-vdW-DF2": 10.1, "RPBE": 9.7}, "spread_in_decades": 0.4}]}]}, "states": {"about": "All of these are r²SCAN+rVV10's, unless a key names another method. An atom's number is its place in the cell, and a bonded neighbour is any atom within about 1.3 times the sum of the covalent radii, which at a saddle can be a mere contact. Energies count from the surface before the step, with any arriving gas far away. An imaginary wavenumber is from DFT's curvature along a direction that the optimiser's model gave, so its size is a lower limit. Bader's charges are left out where their basins were doubtful, and on a slab with covalent bonds between like atoms, where their signs can mislead. Löwdin's are on another scale, and are too positive by the electrons that their orbitals miss, as their mean shows. Where a molecule has no bound empty level, its LUMO is a state of its box. The dipole is the whole cell's, and is positive where its positive end is on top.", "in_order": [{"state": "the surface before the step", "is": "a minimum", "bonded_neighbours_Å": {"Al51": "9 Al at 2.82 to 2.83"}, "loewdin_charges_e": {"Al51": 0.05, "mean of all atoms": 0.05}, "work_function_eV": 4.14, "dipole_e_Å": 0.0}, {"state": "the arriving gas", "is": "a molecule of CoC₇H₅O₂", "lengths_Å": {"Co65–C78": 1.71}, "bonded_neighbours_Å": {"Co65": "C76 1.71, C78 1.71, C67 2.05, C70 2.06, C69 2.09, C66 2.09, C68 2.09", "C78": "O79 1.15, Co65 1.71"}, "bader_charges_e": {"Co65": 0.68, "C78": 0.97}, "loewdin_charges_e": {"Co65": 0.74, "C78": 0.18, "mean of all atoms": 0.06}, "homo_lumo_gap_eV": {"r²SCAN+rVV10": 3.02}}, {"state": "the adsorbed complex", "is": "a minimum off the path, the lowest that was found with the gas whole, which may lie at another site", "energy_eV": -1.32, "lengths_Å": {"Co65–C78": 1.74, "Co65–Al62": 2.43, "C68–Al49": 2.1}, "bonded_neighbours_Å": {"Al49": "C68 2.10, 9 Al at 2.83 to 3.08", "Al62": "Co65 2.43, 9 Al at 2.81 to 2.92", "Co65": "C78 1.74, C76 1.74, C66 2.27, C67 2.33, Al62 2.43, Al50 2.46, Al61 2.46", "C68": "H73 1.09, C69 1.46, C67 1.47, Al49 2.10", "C78": "O79 1.16, Co65 1.74"}, "loewdin_charges_e": {"Al49": 0.25, "Al62": 0.03, "Co65": 0.71, "C68": -0.35, "C78": 0.11, "mean of all atoms": 0.05}, "work_function_eV": 4.24, "dipole_e_Å": -0.08, "other_bonds_since_the_reactants": "Al49–C68, Al50–Co65, Al61–Co65 and Al62–Co65 formed, and Co65–C68, Co65–C69 and Co65–C70 parted"}, {"state": "the path's start", "is": "a minimum", "energy_eV": -0.37, "lengths_Å": {"Co65–C78": 1.97, "Co65–Al51": 3.25, "C78–Al51": 2.1}, "other_bonds_since_the_reactants": "Al52–Co65, Al52–C76 and Al63–Co65 formed"}, {"state": "the saddle", "is": "a saddle", "energy_eV": -0.26, "lengths_Å": {"Co65–C78": 2.39, "Co65–Al51": 3.51, "C78–Al51": 2.06}, "imaginary_wavenumber_per_cm": 112, "bonded_neighbours_Å": {"Al51": "C78 2.06, 9 Al at 2.82 to 2.92", "Co65": "C76 1.72, C66 2.08, C67 2.10, C70 2.12, C69 2.16, C68 2.17, Al52 2.61, Al63 2.65", "C78": "O79 1.17, Al51 2.06"}, "loewdin_charges_e": {"Al51": 0.12, "Co65": 0.78, "C78": 0.12, "mean of all atoms": 0.05}, "work_function_eV": 3.88, "dipole_e_Å": 0.15, "other_bonds_since_the_reactants": "Al52–Co65, Al52–C76 and Al63–Co65 formed"}, {"state": "the path's end", "is": "a minimum", "energy_eV": -0.58, "lengths_Å": {"Co65–C78": 3.7, "Co65–Al51": 3.94, "C78–Al51": 2.0}, "bonded_neighbours_Å": {"Al51": "C78 2.00, 9 Al at 2.80 to 2.85", "Co65": "C76 1.73, C67 2.09, C66 2.10, C68 2.12, C69 2.13, C70 2.14, Al64 2.52, Al63 2.61, Al52 2.63", "C78": "O79 1.15, Al51 2.00"}, "loewdin_charges_e": {"Al51": 0.1, "Co65": 0.75, "C78": 0.23, "mean of all atoms": 0.05}, "work_function_eV": 3.77, "dipole_e_Å": 0.21, "other_bonds_since_the_reactants": "Al52–Co65, Al52–C76, Al63–Co65 and Al64–Co65 formed"}]}, "structures": {"about": "Positions in Å of the reacting groups and the atoms that hold them, with the vacuum along +z. The slab is periodic in its plane, so two bonded atoms may be printed a cell apart. The minima and saddles are r²SCAN+rVV10's.", "the path's start": "Al51 2.82 1.61 13.04; Al52 1.34 4.07 13.12; Al63 0.00 1.66 13.01; Al64 -1.46 4.10 12.84; Co65 1.09 2.88 15.48; C66 0.87 2.47 17.52; C67 -0.07 3.49 17.17; C68 -0.98 2.96 16.23; C69 -0.60 1.60 15.98; C70 0.54 1.31 16.79; H71 1.70 2.58 18.20; H72 -0.07 4.50 17.54; H73 -1.81 3.48 15.78; H74 -1.16 0.89 15.40; H75 1.06 0.37 16.82; C76 2.02 4.32 15.55; O77 2.64 5.24 15.90; C78 2.74 1.87 15.12; O79 3.52 1.53 15.95", "the saddle": "Al51 2.82 1.62 13.01; Al52 1.35 4.09 13.00; Al63 -0.02 1.64 13.04; Al64 -1.43 4.09 12.95; Co65 0.49 3.03 15.23; C66 0.45 2.71 17.28; C67 -0.53 3.70 16.94; C68 -1.49 3.10 16.10; C69 -1.10 1.74 15.90; C70 0.09 1.50 16.64; H71 1.32 2.87 17.89; H72 -0.53 4.73 17.26; H73 -2.38 3.57 15.70; H74 -1.67 0.99 15.37; H75 0.62 0.57 16.69; C76 1.65 4.30 15.35; O77 2.35 5.10 15.84; C78 2.55 1.83 15.04; O79 3.07 1.61 16.06", "the path's end": "Al51 2.86 1.61 12.94; Al52 1.40 4.03 12.98; Al63 0.01 1.64 13.01; Al64 -1.44 4.10 13.13; Co65 -0.03 3.27 15.05; C66 0.43 2.63 17.00; C67 -0.65 3.58 17.02; C68 -1.73 3.04 16.29; C69 -1.33 1.76 15.82; C70 0.00 1.50 16.26; H71 1.40 2.76 17.45; H72 -0.61 4.55 17.49; H73 -2.70 3.50 16.14; H74 -1.96 1.06 15.29; H75 0.56 0.60 16.08; C76 1.07 4.58 15.23; O77 1.71 5.39 15.79; C78 3.24 1.54 14.91; O79 3.44 1.50 16.03"}, "notes_on_the_results": {"doubts": ["The path's start lies 0.96 eV above the adsorbed complex. No path up to it was converged, so a higher saddle may lie there. Or a much easier way may start from that complex."]}, "run_times": ["search for the step's paths with the learned potential PET-MAD and D3(BJ) (79 atoms): 3,750 s on 16 vCPUs (AMD EPYC).", "first guesses at the step's saddles with the learned potential PET-MAD and D3(BJ) (79 atoms): 294 s on 16 vCPUs (AMD EPYC).", "searches for saddles and their ends with a learned potential, and not DFT, 3 runs (79 atoms): 10 to 252 s each on one shared H100.", "turning groups about their bonds, with no energies: 2 s on 4 vCPUs (AMD EPYC).", "relaxations with a learned potential, and not DFT, 2 runs (79 atoms): 34 to 51 s each on one shared H100.", "checks of the proposed structures with the learned potential PET-MAD and D3(BJ), 2 runs (79 atoms): 23 to 151 s each on 8 vCPUs (Intel Xeon).", "r²SCAN+rVV10 relaxation in our DFT code, with the learned potential PET-MAD choosing the steps, 9 runs (64 to 79 atoms): 46 to 239 s each on 16 vCPUs (AMD EPYC, Intel Xeon).", "r²SCAN+rVV10 single point in our DFT code, with a search for lower electronic states, 12 runs (64 to 79 atoms): 150 to 608 s each on 16 vCPUs (AMD EPYC, Intel Xeon, Intel Xeon Platinum 8488C).", "r²SCAN+rVV10 relaxation of a molecule in our DFT code, with the learned potential PET-MAD choosing the steps, 2 runs (15 atoms): 43 to 126 s each on 8 vCPUs (AMD EPYC).", "r²SCAN+rVV10 single point of a molecule in our DFT code, with a search for lower electronic states (15 atoms): 55 s on 8 vCPUs (AMD EPYC).", "r²SCAN+rVV10 search for saddles and their ends in our DFT code, with the learned potential PET-MAD choosing the steps (79 atoms): 4,064 s on 16 vCPUs (AMD EPYC).", "search for the lowest product with the learned potential PET-MAD and D3(BJ) (79 atoms): 365 s on 16 vCPUs (AMD EPYC).", "rev-vdW-DF2 single point in our DFT code, with a search for lower electronic states, 2 runs (64 to 79 atoms): 119 to 253 s each on 16 vCPUs (AMD EPYC, Intel Xeon).", "RPBE single point in our DFT code, with a search for lower electronic states, 2 runs (64 to 79 atoms): 81 to 159 s each on 16 vCPUs (AMD EPYC, Intel Xeon).", "rev-vdW-DF2 single point of a molecule in our DFT code, with a search for lower electronic states (15 atoms): 26 s on 8 vCPUs (AMD EPYC).", "RPBE single point of a molecule in our DFT code, with a search for lower electronic states (15 atoms): 24 s on 8 vCPUs (AMD EPYC).", "rev-vdW-DF2 single points on 3 structures in our DFT code, with a search for lower electronic states (79 atoms): 369 s on 16 vCPUs (AMD EPYC).", "RPBE single points on 3 structures in our DFT code, with a search for lower electronic states (79 atoms): 390 s on 16 vCPUs (AMD EPYC).", "r²SCAN+rVV10 force constants by finite differences in our DFT code, 4 runs (64 to 79 atoms): 88 to 7,376 s each on 16 vCPUs (AMD EPYC, Intel Xeon).", "r²SCAN+rVV10 force constants by finite differences in our DFT code (15 atoms): 540 s on 8 vCPUs (AMD EPYC)."]}